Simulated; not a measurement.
{"formula": "InTe", "space_group": "R3m", "property": "point defect", "of": {"defect": "In vacancy", "site": ["In", "3a", 0, 0, 0.1042]}, "method": {"name": "HSE06 supercell at one k-point, with the atoms held where r²SCAN+rVV10 left them after a search in PBEsol, and corrected for its size", "program": "VASP 6.6.1, with our DFT code for the band gap and the permittivities, and pydefect 0.10.1 for the correction"}, "notes": ["Charges from +3 to −3 were calculated, in a supercell of 48 atoms whose images lie 12.6 Å apart. There, at one mean-value k-point, away from Γ, VASP relaxed 19 defect structures with PBEsol, and then, with r²SCAN+rVV10, the best at each charge that the defect held. A relaxation stops, often at its first step in the second functional, once it is predicted to gain under 4 meV more in the first or 8 meV in the second, and that gain is counted. One that runs out of steps may have up to 50 meV left. The size correction (after Kumagai and Oba) uses a static permittivity of 8.7 to 11.7 by axis. Of two sites it is on the one that is lowest at a charge of +1, by 0.03 eV in PBEsol. Its other charges were started only there, and on another site its levels may differ.", "Only the nearest neighbours are listed, so longer bonds may be left out.", "A shallow level's depth isn't the hybrid's own, since the model takes its mass and permittivity from the study in r²SCAN.", "The remaining notes are on the crystal's structure and ground state.", "Without spin–orbit coupling, a narrow gap in r²SCAN+rVV10 of a compound of Sb, Te, Hg or Tl can be too wide as well as too narrow."], "caution": "Some of these results are doubtful; see the notes after them.", "values": {"host_band_gap_eV": 1.02, "stable_charges": [0, -1], "further_charges_may_be_stable": true, "transition_levels": [{"charges": "0/-1", "above_valence_band_eV": 0.03, "below_conduction_band_eV": 0.99, "kind": "shallow acceptor"}]}, "structure": {"cell": {"a": 4.312, "c": 26.659}, "sites": [["In", "3a", 0, 0, 0], ["In", "3a", 0, 0, 0.1042], ["Te", "3a", 0, 0, 0.2816], ["Te", "3a", 0, 0, 0.4894]], "relaxed_in": "r²SCAN+rVV10", "starting_structure": "a calculated one from the Open Quantum Materials Database"}, "ground_state": {"method": "r²SCAN+rVV10", "program": "our DFT code", "energy_above_hull_meV_per_atom": 0, "magnetic_order": "none"}, "notes_on_the_results": {"notes": ["VASP then ran HSE06 on four of the defect's structures and on the perfect cell, with the atoms held. Those are the states that were stable in r²SCAN or might become so, and the hybrid hasn't tested any other charge. The valence-band top is the perfect cell's highest level, moved by r²SCAN's step from its k-point to the true top, and the gap of 1.0 eV is HSE06's by our DFT code. These values leave out spin–orbit coupling, which narrows the ground state's gap by 0.10 eV.", "As the Fermi level rises through the gap, the defect's charge goes from 0 to −1. (0/−1) is shallow: no deeper state of its hole was found, and a hydrogen-like model with a calculated band mass of 0.23 free-electron masses binds it by roughly 0.028 eV. No positive state was found to be stable in the gap.", "Counting from the valence-band top, the study from r²SCAN+rVV10's energies, in the same gap, has (0/−1) shallow, about 0.028 eV from the valence-band top by a hydrogen-like model; (−1/−2) at 0.95 eV.", "At a charge of −1, one In atom nearby moves 1.4 Å, to lie between two empty sites, and then has 6 Te at 3.16 to 3.24 Å.", "In HSE06 some of the charge is in a band at a charge of 0, so that state is left out.", "These further numbers aren't settled. A state at a charge of 0 isn't counted, since some of the charge is in a band. If it is counted, then by HSE06's own states, at 0, −1, −2 and −3, (0/−1) lies 0.15 eV inside the valence band. The energy of so spread a hole depends on the cell. At its one k-point, the perfect crystal's highest filled level lies 0.19 eV below the valence-band top, and the hole gains up to 0.08 eV by exchange with itself.", "The study in r²SCAN has these doubts, which the hybrid hasn't tested. Two or more of the vacancy's holes can bond the anions around it in many ways, and the search began from few of those. In our tests on cations' vacancies a wider one lowered some states by over 1 eV, and changed the stable charges of 25 of 38, mostly by adding a positive one low in the gap. So at the charges that hold that many holes the energy may be too high, and a stable charge or a level may be missing or wrong."], "on_the_method": {"known_error": "This sort of defect wasn't checked systematically, but donors' levels deeper than 0.1 eV were 0.3 eV from measured ones on average, and anion vacancies' 0.5 eV."}}, "run_times": {"this_property": ["Our DFT code, r²SCAN single point, 2 runs (4 atoms): 6 s (81 k-points) and 9 s (338 k-points) on 4 vCPUs (AMD EPYC).", "Our DFT code, r²SCAN single point with band energies, 2 runs (4 atoms, 196 k-points): 8 s (bands at 9 k-points) and 13 s (bands at 88 k-points) on 4 vCPUs (AMD EPYC).", "Our DFT code, HSE06 single point with band energies (4 atoms, 100 k-points, bands at 2 k-points): 32 s on 16 vCPUs (AMD EPYC).", "Our DFT code, r²SCAN single point with band energies (4 atoms, 196 k-points, bands at 4 k-points): 9 s on 4 vCPUs (Intel Xeon).", "Our DFT code, r²SCAN DFPT Γ-point phonons, permittivity and Born charges with their ground state (4 atoms, 338 k-points, further k-points of its own for the field's response): 52 s on 16 vCPUs (AMD EPYC).", "pydefect, finite-size charge corrections, 23 runs: 2 to 3 s each on 4 vCPUs, summing to 53 s.", "Its runs, timed or not, include those on the perfect crystal, and the semilocal search for the defect's structures."]}}